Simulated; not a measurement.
{"formula": "Cu2NiO3", "space_group": "Pmmn", "property": "surface energy and band edges", "of": {"face": "(0 0 1)", "termination": "Ni, with O at 0.31 Å and 2 Cu at 1.45 Å beneath it as cut"}, "method": {"name": "r²SCAN+U (U = 2.4 eV on Ni) on a slab, with HSE06 for the band edges that are marked so", "program": "dft", "known_error": "Magnets with a gap are untested, and on ten faces of other crystals ionisation energies were on average 0.8 eV too low in r²SCAN and 0.4 eV off in HSE06, and up to 1.7 and 1.1 too low. No slab in those tests had a U."}, "notes": ["The slab was started in the crystal's magnetic order, and no other was tried at the face.", "The band edges are the crystal's own, and leave out the face's states in the gap.", "The moments are sizes, for each element's outermost atoms, however deep those lie. Each is within a sphere whose radius is about 0.4 of its atom's shortest bond, so a change in that bond at the face changes the value by that alone.", "The cut isn't flat, but goes round some atoms.", "The cut breaks 10.7 Cu–O (2.52 Å) and 10.7 Ni–O (2.10 Å) bonds per nm², for the two new faces together.", "With a U, the d or f electrons at a face may have several states, and no other was sought.", "The slab is bare and stoichiometric. A learned potential (PET-OMat) chose its cut and starting positions, from which r²SCAN+U relaxed it, with its middle held. A reconstruction may have been missed.", "The remaining notes are on the crystal's structure and ground state.", "r²SCAN binds monovalent Cu in oxides too weakly against divalent Cu and the metal, by about 0.1 eV for each Cu atom in our test against measurement. So it makes Cu₂O unstable against CuO and Cu, though the real one is stable.", "r²SCAN+U can choose the wrong magnetic order, or give one to a crystal that really has none."], "caution": "The crystal's structure or ground state is in some doubt; see the notes after the results.", "values": {"surface_energy_J_per_m2": 0.85, "ionisation_energy_eV": 4.19, "electron_affinity_eV": 2.97, "ionisation_energy_hse06_eV": 4.85, "electron_affinity_hse06_eV": 1.62, "gap_at_face_eV": 0.95, "empty_surface_states_below_conduction_bottom_eV": 0.27, "tensile_surface_stress_averaged_over_directions_N_per_m": 1.1, "outer_atoms_move_out_from_slab_middle_A": {"Ni": -0.24}, "moment_within_spheres_of_topmost_atoms_μB": {"Ni": 1.58, "Cu": 0.56}, "their_moment_within_spheres_in_the_crystal_μB": {"Ni": 1.65, "Cu": 0.56}}, "structure": {"origin_choice": 2, "cell": {"a": 3.996, "b": 9.348, "c": 3.156}, "sites": [["Cu", "4e", 0.25, 0.5868, 0.1704], ["Ni", "2a", 0.25, 0.25, 0.3691], ["O", "2b", 0.25, 0.75, 0.5341], ["O", "4e", 0.25, 0.0968, 0.8833]], "relaxed_in": "r²SCAN+U (U = 2.4 eV on Ni)", "starting_structure": "a calculated one from the Open Quantum Materials Database", "slab": {"atoms": 144, "thickness_A": 18.9, "surface_cell": {"a": 7.99, "b": 9.35, "gamma": 90.0}}}, "ground_state": {"method": "r²SCAN+U", "program": "dft", "energy_above_hull_meV_per_atom": 47, "magnetic_order": "antiferromagnetic"}, "notes_on_the_results": {"notes": ["The remaining notes are on the crystal's structure and ground state.", "The crystal has moments on Cu, which has no U, and in our tests on such compounds the gap in r²SCAN+U was typically a third of HSE06's."]}, "run_times": {"this_property": ["The learned potential PET-OMat, first guess at the structure, which DFT may not use (24 atoms): 11 s on 4 vCPUs (Intel Xeon).", "The learned potential PET-OMat, screening and relaxations of candidate slabs, 4 runs: from 48 s (at most 96 atoms, 1 face) to 4.5 min (at most 162 atoms, 5 faces) on 16 vCPUs, summing to 9.2 min.", "r²SCAN+U relaxation in a fixed cell, 6 runs (spin-polarised, cell with vacuum): from 70 s (48 atoms, 12 k-points, 5 steps) to 4.4 min (144 atoms, 6 k-points, 5 steps) on 16 vCPUs (AMD EPYC), summing to 14 min.", "r²SCAN+U single point, 12 runs (spin-polarised): from 13 s (24 atoms, 72 k-points) to 7.2 min (144 atoms, 12 k-points, cell with vacuum) on 16 vCPUs, summing to 22 min.", "r²SCAN+U single point with band energies, 3 runs (spin-polarised, cell with vacuum): from 4.3 min (72 atoms, 27 k-points, bands at 23 k-points) to 13 min (144 atoms, 12 k-points, bands at 17 k-points) on 16 vCPUs (AMD EPYC), summing to 23 min.", "r²SCAN+U single point with band energies (24 atoms, 32 k-points, bands at 1 k-point, spin-polarised): 29 s on 4 vCPUs (AMD EPYC).", "HSE06 single point with band energies (24 atoms, 32 k-points, bands at 4 k-points, spin-polarised): 65 s on 16 vCPUs (AMD EPYC).", "HSE06 single point, 3 runs (spin-polarised, cell with vacuum): from 6.9 min (48 atoms, 12 k-points) to 24 min (96 atoms, 6 k-points) on 16 vCPUs (AMD EPYC), summing to 42 min.", "Together these used 30 vCPU-hours.", "These runs were for 3 cuts of its faces together."]}}